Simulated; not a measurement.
{"formula": "TlIn(SeO4)2", "space_group": "C2/m", "property": "electric field gradients and quadrupole couplings", "method": {"name": "r²SCAN", "program": "dft", "known_error": "In our tests on 74 crystals, 83 quadrupole couplings of various elements lay typically 10% from the measured ones, and within 25% four times in five, though small ones can be far off."}, "notes": ["The gradients are for atoms at rest. Vzz is the tensor's principal value of largest size. A coupling is the size of eQVzz/h, for the isotope's tabulated quadrupole moment Q (Stone, IAEA, INDC(NDS)-0833, 2021). A site's number counts its element's sites in the structure's order.", "Spin–orbit coupling is left out, which can move the gradients at and beside Tl and In. In our tests it moved some heavy elements' by next to nothing, and Bi's in Bi₂Se₃ by over half.", "We haven't compared a gradient at Tl with measurement, so the known error doesn't cover it.", "The remaining notes are on the crystal's structure and ground state.", "The gap in r²SCAN is typically 20 to 30% too narrow, by our tests."], "caution": "Some of these results are doubtful; see the notes after them.", "values": {"sites": {"Tl": {"Vzz_1e21_V_per_m2": -7.8, "asymmetry": 0.35}, "In": {"Vzz_1e21_V_per_m2": -1.64, "asymmetry": 0.81, "Vzz_axis": "towards a neighbouring O", "isotope": "115In", "quadrupole_coupling_size_MHz": 30.6, "highest_NQR_line_MHz": 4.83}, "Se": {"Vzz_1e21_V_per_m2": -5.84, "asymmetry": 0.25}, "O1": {"Vzz_1e21_V_per_m2": 17.7, "asymmetry": 0.31, "isotope": "17O", "quadrupole_coupling_size_MHz": 11.0, "highest_NQR_line_MHz": 3.23}, "O2": {"Vzz_1e21_V_per_m2": 18.4, "asymmetry": 0.05, "isotope": "17O", "quadrupole_coupling_size_MHz": 11.4, "highest_NQR_line_MHz": 3.42}, "O3": {"Vzz_1e21_V_per_m2": 17.1, "asymmetry": 0.25, "isotope": "17O", "quadrupole_coupling_size_MHz": 10.6, "highest_NQR_line_MHz": 3.13}}}, "structure": {"cell": {"a": 8.516, "b": 5.597, "c": 8.379, "beta": 95.97}, "sites": [["Tl", "2a", 0, 0, 0], ["In", "2c", 0, 0, 0.5], ["Se", "4i", 0.3798, 0, 0.702], ["O", "4i", 0.2506, 0, 0.541], ["O", "4i", 0.3094, 0, 0.8736], ["O", "8j", 0.0062, 0.2608, 0.3105]], "relaxed_in": "r²SCAN", "starting_structure": "a calculated one, made by putting other elements into a structure from the Materials Project or the Crystallography Open Database and relaxing it with the learned potential PET-OMat"}, "ground_state": {"method": "r²SCAN", "program": "dft", "energy_above_hull_meV_per_atom": 0, "magnetic_order": "none"}, "notes_on_the_results": {"notes": ["By Löwdin's projections, In's p orbital along the axis of Vzz holds 0.37 electrons, and the two across it 0.37 each on average. These counts move charge from anions to cations, so they compare only between sites with like neighbours, and to about 0.03 electron. In our tests an imbalance of under 0.2 electron followed the gradient poorly.", "Where the asymmetry is near 1, Vzz's sign and axis say little."]}, "run_times": {"this_property": ["r²SCAN single point with electric field gradients (12 atoms, 243 k-points): 27 s on 4 vCPUs (Intel Xeon).", "r²SCAN single point (12 atoms, 243 k-points): 56 s on 4 vCPUs (Intel Xeon).", "Together these used 5.5 vCPU-minutes."]}}